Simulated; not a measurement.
{"formula": "CaSiO3", "space_group": "C2/c", "property": "point defect", "of": {"defect": "interstitial Ca"}, "method": {"name": "r²SCAN supercell at one k-point, searched from several starting structures in PBEsol, relaxed in VASP, given its energies by single points in our DFT code, corrected for its size, and set against HSE06's band edges", "program": "VASP 6.6.1 for the supercells' structures, with our DFT code for their energies, our DFT code for the band edges and the permittivity, and pydefect 0.10.1 for the correction", "known_error": "This sort of defect wasn't checked systematically, but donors' levels deeper than 0.1 eV were 0.4 eV from measured ones on average, and anion vacancies' 0.6 eV; formation energies were 0.5 eV off for Schottky and Frenkel pairs, nearly all in halides, and a like calculation of neutral oxygen vacancies was 0.8 eV off. All those tests but the oxygen vacancies' had VASP's energies for the supercells, and not our DFT code's. The cells weren't relaxed again in our DFT code, which would usually change the energies only slightly."}, "notes": ["Charges from +2 to 0 were calculated, in a supercell of 90 atoms whose images lie 10.5 Å apart. There, at one mean-value k-point, away from Γ, VASP relaxed seven defect structures with PBEsol, and then, with r²SCAN, the best at each charge that the defect held. A relaxation stops, often at its first step in the second functional, once it is predicted to gain under 4 meV more in the first or 8 meV in the second, and that gain is counted. One that runs out of steps may have up to 50 meV left. The size correction (after Kumagai and Oba) uses a static permittivity of 7.6 to 10.4 by axis.", "Only its likeliest places were calculated, so a lower one may have been missed. Only the nearest neighbours are listed, so longer bonds may be left out. HSE06 often makes so wide a gap too narrow, by a few tenths of an eV or, in the widest, by over 2 eV, so levels may lie further from one edge or both than is given, and one just inside the true gap may be missed. The edges' error also passes into the formation energies of charged states, and of those with a shallow or localised carrier.", "The remaining notes are on the crystal's structure and ground state.", "A real form can lie above another if it is made at high pressure or temperature. DFT can also misrank two forms, as r²SCAN puts rutile above anatase, and hcp Co above bcc.", "The gap in r²SCAN is typically 20 to 30% too narrow, by our tests."], "caution": "Some of these results are doubtful; see the notes after them.", "structure": {"cell": {"a": 11.806, "b": 6.846, "c": 10.513, "beta": 111.26}, "sites": [["Ca", "4c", 0.25, 0.25, 0], ["Ca", "8f", 0.0869, 0.2407, 0.499], ["Si", "4e", 0, 0.8407, 0.25], ["Si", "8f", 0.1281, 0.4528, 0.2447], ["O", "4e", 0, 0.3581, 0.25], ["O", "8f", 0.0499, 0.0558, 0.8948], ["O", "8f", 0.1116, 0.3061, 0.7477], ["O", "8f", 0.1277, 0.4043, 0.096], ["O", "8f", 0.2293, 0.3989, 0.3876]], "relaxed_in": "r²SCAN", "starting_structure": "a measured one from the Crystallography Open Database"}, "values": {"host_band_gap_eV": 6.54, "stable_charges": null, "transition_levels": [{"charges": "+2/+1", "above_valence_band_eV": null, "below_conduction_band_eV": null}, {"charges": "+1/0", "above_valence_band_eV": null, "below_conduction_band_eV": null}], "formation_energy_with_fermi_level_at_valence_band_top_eV": {"+2": -6.06, "+1": null, "0": 5.42}, "formation_energy_with_fermi_level_in_mid_gap_eV": 0.48, "growth_for_these_energies": {"favours_the_defect": "most", "chemical_potentials_from_elements_at_0_K_eV": {"Ca": -2.46}, "in_equilibrium_with": ["elemental Si", "solid Ca₃Si₂O₇ from the Materials Project"]}, "opposite_growth": {"chemical_potentials_from_elements_at_0_K_eV": {"Ca": -6.13}, "in_equilibrium_with": ["O₂ gas at 1000 K and 1 bar", "solid SiO₂ from the Materials Project"], "adds_to_formation_energy_eV": 3.67}, "unpaired_electrons": {"+2": 0, "+1": 1, "0": 0}}, "ground_state": {"method": "r²SCAN", "program": "our DFT code", "energy_above_hull_meV_per_atom": 17, "magnetic_order": "none"}, "notes_on_the_results": {"notes": ["Aligned by the mean electrostatic potential, HSE06's valence-band top lies 0.79 eV below r²SCAN's, and its conduction-band bottom 0.30 eV above r²SCAN's, whose gap is 5.45 eV with the supercell's settings. Unless it is said below, a deep level stays put while those edges move, so its depth changes by that edge's shift.", "The formation energies and levels are from single points in our DFT code with r²SCAN, at the same k-point, on the structures that VASP relaxed: the perfect cell's and the defect's at charges of +2, +1 and 0, and also as the trapped electron distorts it. The elements' energies are our DFT code's too, as the chemical potentials are. The structures, the spins, the orbitals that decide which states count and the relaxation that follows a capture are VASP's. So are r²SCAN's own gap and band edges above.", "The charges' crossing (+2/0) lies 5.74 eV above the valence-band top.", "At a charge of +2, it has 9 O at 2.39 to 2.79 Å and 3 Si at 2.67 Å. At a charge of 0, it has 3 O at 2.20 to 2.44 Å, and 2 O atoms have moved 0.7 to 0.8 Å off their sites. At a charge of +1 the defect has the localised electron. 34% of its orbital is on one Ca, with 34% in all on two O and 16% on one Si nearby. The Ca's 9 bonds to O, of 2.39 to 2.79 Å, change by between −0.11 and +1.02 Å. The Ca moves 0.72 Å relative to those neighbours.", "From its element at 0 K, whatever else that would form, it costs 2.46 eV less.", "The following capture's numbers are only for information, and aren't settled, since the energy of one of its two charges isn't. At a charge of +1 the defect can capture a hole from the valence-band top, which frees 5.38 eV. The atoms then move, by 7.2 amu^½ Å in mass-weighted distance, and give 2.58 eV to phonons, so the emission peaks at 2.80 eV. Of that relaxation, 0.53 eV is the correction for the cell's size, mostly for the ions' polarisation beyond it. The motion and its forces are only those within the cell. By the forces that set off that motion, the phonons' mean energy is 66 meV, and so the Huang–Rhys factor is 39. That makes the band 0.97 eV wide at half its height in the cold, and 1.05 eV at 300 K. The two states' parabolas cross 0.76 eV up, which is the classical barrier to capture without light. Any error in HSE06's gap passes into these energies.", "No run was made at a negative charge, since the search stops where PBEsol shows no level of the defect's own for more electrons, so such a state isn't ruled out.", "At a charge of +1 the electron is loosely trapped. In our tests such ones came out up to 1.1 eV deeper than in HSE06, so that charge's energy and levels aren't settled.", "These numbers aren't settled, and are only for information. The charges that came out stable are +2, +1 and 0. With the Fermi level at the valence-band top, the formation energy came out at −0.68 eV at a charge of +1. A localised carrier's energy is from an orbital of the distorted cell without it, and moves with its band edge from r²SCAN to HSE06. Counted from the valence-band top, the runs put the level (+2/+1) at 5.38 eV and the level (+1/0) at 6.09 eV.", "O₂ is taken as no richer than at 1000 K and 1 bar, and all else is at 0 K. With the Fermi level less than 3.03 eV above the valence-band top its energy is below zero, so it would form until it had pushed the Fermi level back.", "The remaining notes are on the crystal's structure and ground state.", "The crystal lies 17 meV per atom above another structure of this formula, a measured one (COD 9005777) in space group P-1."]}, "run_times": {"this_property": ["Our DFT code, r²SCAN single point, 6 runs: from 11 s (30 atoms, 24 k-points) to 2.2 min (91 atoms, 1 k-point, spin-polarised, charged cell) on 4 vCPUs, summing to 6.4 min.", "Our DFT code, HSE06 single point with band energies (30 atoms, 15 k-points, bands at 1 k-point): 64 s on 16 vCPUs (AMD EPYC).", "Our DFT code, r²SCAN single point with band energies (30 atoms, 63 k-points, bands at 4 k-points): 11 s on 16 vCPUs (AMD EPYC).", "Our DFT code, r²SCAN single point with band energies (30 atoms, 63 k-points, bands at 13 k-points): 72 s on 4 vCPUs (Intel Xeon).", "Our DFT code, r²SCAN DFPT Γ-point phonons, permittivity and Born charges with their ground state (30 atoms, 24 k-points, further k-points of its own for the field's response): 6 s on one H100 GPU.", "pydefect, finite-size charge corrections, 12 runs: 2 to 7 s each on 4 vCPUs (AMD EPYC), summing to 37 s.", "Its runs, timed or not, include those on the perfect crystal, and any on an element, but not those behind its hull of competing phases."]}}